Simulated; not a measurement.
{"formula": "SrSO4", "space_group": "Pnma", "property": "the electronic and static permittivities, Born charges and optical vibrations at Γ", "method": {"name": "the dielectric response, starting from the crystal as relaxed in revPBE+D3", "program": "our DFT code", "run_in": "revPBE+D3", "as_run": ["Our DFT code calculated the response to a field and the vibrations at Γ by perturbation theory in revPBE+D3, for the relaxed crystal."], "by_quantity": ["birefringence: revPBE+D3, of the electrons alone, at long wavelengths; in size", "refractive index: revPBE+D3, of the electrons alone, at long wavelengths"], "in_general": "Perturbation theory gives the electronic permittivity and, except in most magnets, the Born charges. Where it can't take the ground state's functional, another stands in. Harmonic vibrations give the ions' part. Against measurements, r²SCAN's electronic permittivity was typically 5% off (HSE06's 2%), at worst 31% high or 66% low, and the top frequency 3%. Across 120 crystals, r²SCAN's static permittivity was typically 4% off below 20, and 21% above. Our DFT code gives the electrons' response and force constants. A repeat uses VASP. Our own scripts take slopes where runs give only forces or Berry phases, impose symmetry and sum rules, find the modes, and apply Gonze and Lee's formulas."}, "notes": ["Our DFT code calculated the response to a field and the vibrations at Γ by perturbation theory in revPBE+D3, for the relaxed crystal."], "caution": "Some of these results are doubtful; see the notes after them.", "values": {"electronic_permittivity": 2.78, "static_permittivity": null, "refractive_index": 1.666, "birefringence": 0.011, "lowest_optical_vibration_at_Γ_in_cm⁻¹": -21, "highest_vibration_at_Γ_without_the_longitudinal_shift_in_cm⁻¹": 1201, "highest_vibration_at_Γ_with_the_longitudinal_shift_in_cm⁻¹": 1219}, "structure": {"cell": {"a": 8.384, "b": 5.415, "c": 6.931}, "sites": [["Sr", "4c", 0.1835, 0.25, 0.1588], ["S", "4c", 0.0619, 0.25, 0.6829], ["O", "4c", 0.1962, 0.25, 0.5415], ["O", "4c", 0.4041, 0.25, 0.9119], ["O", "8d", 0.0767, 0.025, 0.81]], "relaxed_in": "revPBE+D3", "starting_structure": "a measured one from the Crystallography Open Database"}, "notes_on_the_results": {"notes": ["Electronic permittivity ε∞, with the ions held: 2.80 along a, 2.77 along b and 2.76 along c, with a mean of 2.78. Well below the gap and above the vibrations, the mean gives a refractive index of 1.666, and the birefringence is 0.011.", "Born charges in e, as means over directions: Sr +2.68 (principal values +2.45, +2.59 and +3.00), S +3.40, O1 −1.48 (principal values −2.20, −1.15 and −1.09), O2 −1.48 (principal values −2.46, −1.01 and −0.96), O3 −1.56 (principal values −2.29, −1.24 and −1.15).", "The static permittivity is too unsure to count as a result. It rests on a polar vibration so soft, at 41 cm⁻¹, that a small error in the forces would change it by more than a fifth. As calculated, the static permittivity would be 8.64 along a, 39.5 along b and 9.90 along c, with a mean of 19.3.", "Optical vibrations at Γ, without the longitudinal shift, run from 21i to 1201 cm⁻¹, and number 69. The lowest one's kinetic energy is 62% Sr and 38% O, and the highest one's 56% O and 44% S. With the field that a long polar wave brings, the highest frequency in any direction is 1219 cm⁻¹.", "By site, the lowest vibration's kinetic energy is 62% Sr, 17% O2 and 15% O3."], "on_the_method": {"caveats": ["The static permittivity is too unsure to count as a result. It rests on a polar vibration so soft, at 41 cm⁻¹, that a small error in the forces would change it by more than a fifth."]}}, "run_times": {"this_calculation": ["Our DFT code, revPBE+D3 DFPT Γ-point phonons, permittivity and Born charges with their ground state (24 atoms, 36 k-points): 3.0 min on 16 vCPUs (AMD EPYC)."]}}